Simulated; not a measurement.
{"formula": "Cs2Pu3O8(TeO3)2", "space_group": "P-1", "property": "refractive index and optical absorption", "method": {"name": "r²SCAN by independent particles, moved to HSE06's gap, without excitons, local fields, phonons or spin–orbit coupling", "program": "dft", "known_error": "We have no test on magnets, and in our tests on 54 other crystals with direct gaps over 1.2 eV, it missed the refractive index measured below the gap by 3% on average."}, "notes": ["Spin–orbit coupling, which is left out, splits a partly filled f shell, and may change the gap and this spectrum markedly.", "The onsets share the error of HSE06's gap. We have no test on such magnets, and in our tests on four magnetic dioxides of actinides HSE06 missed the measured gap by 0.3 eV on average.", "The remaining notes are on the crystal's structure and ground state.", "A partly filled 5f shell has several states in r²SCAN, and a calculation can end in one that is up to 0.1 eV per atom above the lowest, with another gap and another ranking of the magnetic orders.", "r²SCAN puts the filled 5f levels of plutonium too high and the empty ones too low, so the real gap may be much wider than r²SCAN's, as it was by 1.5 to 2 eV in our tests of three dioxides.", "r²SCAN can choose the wrong magnetic order, or give one to a crystal that really has none."], "caution": "The crystal's structure or ground state is in some doubt; see the notes after the results.", "structure": {"cell": {"a": 6.944, "b": 7.544, "c": 8.581, "alpha": 109.52, "beta": 99.58, "gamma": 99.7}, "sites": [["Cs", "2i", 0.2919, 0.6393, 0.19], ["Pu", "1a", 0, 0, 0], ["Pu", "2i", 0.398, 0.8218, 0.7763], ["Te", "2i", 0.1417, 0.3149, 0.4603], ["O", "2i", 0.0274, 0.7516, 0.7574], ["O", "2i", 0.049, 0.1774, 0.9076], ["O", "2i", 0.2079, 0.5817, 0.5075], ["O", "2i", 0.3176, 0.9865, 0.03], ["O", "2i", 0.3586, 0.2467, 0.3754], ["O", "2i", 0.3629, 0.0026, 0.6931], ["O", "2i", 0.4195, 0.6306, 0.8507]], "relaxed_in": "r²SCAN", "starting_structure": "a guess, made by putting other elements into another crystal's structure, and relaxing or resizing it with learned potentials"}, "values": {"refractive_index_at_long_wavelengths": 1.91, "electronic_permittivity": 3.65, "refractive_index_at_589_nm": 1.98, "refractive_index_at_589_nm_by_polarisation": {"at 7° from c": 1.92, "at 31° from b": 1.96, "at 18° from a": 2.07}, "birefringence_at_long_wavelengths": 0.121, "birefringence_at_589_nm": 0.151, "abbe_number": 13, "onset_of_direct_absorption_at_1_per_μm_eV": 2.83, "onset_above_band_gap_eV": 0.03, "onset_of_direct_absorption_at_10_per_μm_eV": 3.65, "direct_absorption_at_589_nm_per_μm": 0, "efficiency_of_an_ideal_solar_cell_0.5_μm_thick_by_direct_absorption_percent": 6.3}, "ground_state": {"method": "r²SCAN", "program": "dft", "energy_above_hull_meV_per_atom": 28, "magnetic_order": "ferrimagnetic", "kind_of_order_is_decided_in_this_method": false}, "notes_on_the_results": {"notes": ["Every transition is moved up by 1.71 eV, which makes the least direct gap 2.83 eV, as in HSE06. The band gap in HSE06 is 2.80 eV, and without phonons nothing is absorbed between the two.", "The transition across r²SCAN's least direct gap, at Γ, is weak: its Kane energy 2|p|²/m is 0.07 eV, as a mean over polarisations. No transition at that point up to 3.0 eV higher has a mean Kane energy of 1 eV.", "Some polarisation reaches 1 per μm at 2.83 eV, and at 4.08 eV all of them do, a spread of 1.26 eV. The first polarisation lies at 5° from a and the last at 26° from b, 90° apart.", "Up to 10 eV, the mean ε₂, smoothed by 0.1 eV, has peaks of 1.7 at 4.2 eV and 3.5 at 7.6 eV.", "Sunlight (AM1.5G) offers 3.1 mA/cm² above the band gap of 2.80 eV, of which a film 500 nm thick on a mirror, with no reflection at its front, absorbs 2.8. With only the radiative loss of a perfect absorber with that gap, a film's efficiency would be 6.3%. That is as uncertain as the absorption near the edge.", "The shift exceeds the gap that it corrects, so the strength of the absorption near the edge is uncertain. Where that absorption is strong, the index is uncertain too, even at long wavelengths. In a magnet one shift for all transitions is crude, and those within an ion's own shell, which colour many such crystals, are missing. Its magnetic order, with its orbitals, has less symmetry than the given structure, and so adds to any difference between polarisations. Domains, or warmth, would average that part out. Local fields, which are strong in a molecule or a molecular ion, would lower the index most along its bonds, and can halve the birefringence. With Pu, spin–orbit coupling could lower the edge by anything from almost nothing to about 1.2 eV, and no value from this spectrum is corrected for that. If p, d or f levels of Pu and Te form a band edge, spin–orbit coupling mixes them, which can brighten a weak or forbidden transition, though not one that parity forbids, and can shrink the spread between polarisations. r²SCAN misplaces the f levels of Pu, so the transitions from or to them are unreliable.", "The remaining notes are on the crystal's structure and ground state.", "The ground state's moments on plutonium are the spins alone, without the orbital moments that spin–orbit coupling brings. The real moments on plutonium, and their order, may be quite different, or they may vanish.", "The magnetic order is undecided, since the runs disagree on how the lowest states rank."]}, "run_times": {"this_property": ["HSE06 single point with band energies, 2 runs (21 atoms, 3×3×3 k-mesh, bands at 9 k-points, spin-polarised): 2.7 to 4.0 h each on 16 vCPUs (Intel Xeon).", "PBEsol+U single point, with its SCF unconverged (21 atoms, 8 k-points, spin-polarised): 3.7 min on 4 vCPUs (Intel Xeon).", "PBEsol+U single point, 2 runs (21 atoms, 8 k-points, spin-polarised): 67 s to 12 min each on 4 vCPUs (Intel Xeon).", "PBEsol+U search for the lowest filling of the orbitals (21 atoms, 8 k-points, spin-polarised, light settings): 9.3 min on 4 vCPUs (Intel Xeon).", "r²SCAN single point with independent-particle optics, with its SCF unconverged, 2 runs (21 atoms, 120 k-points, spin-polarised): 17 min (1 k-point for the optics, 66 empty bands) and 20 min (115 empty bands) on 16 vCPUs (Intel Xeon).", "r²SCAN single point with independent-particle optics, 2 runs (21 atoms, 120 k-points, spin-polarised): 13 min (1 k-point for the optics, 66 empty bands) and 40 min (115 empty bands, k·p interpolation between the k-points) on 32 vCPUs (Intel Xeon).", "Together these used 147 vCPU-hours."]}}